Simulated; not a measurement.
{"formula": "Sr3NiP2", "space_group": "Pnma", "property": "spin–orbit splittings at the band edges", "method": {"name": "r²SCAN with spin–orbit coupling", "program": "dft", "known_error": "In our tests on 11 semiconductors with no atom heavier than tellurium, r²SCAN's split-off energies were typically 5% under the measured ones (in Carrier and Wei, arXiv:cond-mat/0403409), while its gaps are usually too narrow, and its spin splittings have had only one test against measurement (Sakano et al., arXiv:1205.3005)."}, "notes": ["The bands, and so the gap, were made self-consistent with spin–orbit coupling, with no atom moved.", "The crystal has an inversion, which with time reversal keeps every level twofold, so no band's spins are split.", "Coordinates of k are in the reciprocal axes of the conventional cell."], "caution": "The crystal's structure or ground state is in some doubt; see the notes after the results.", "values": {"r²SCAN_gap_without_the_coupling_eV": 0.09, "r²SCAN_gap_with_the_coupling_eV": 0.09, "valence_top_at": "near k = (0, 0, 0.25)", "conduction_bottom_at": "near k = (0.08, 0, 0)", "valence_spin_splitting_meV": 0, "valence_spin_splitting_coefficient_α_eV_Å": 0, "conduction_spin_splitting_meV": 0, "conduction_spin_splitting_coefficient_α_eV_Å": 0}, "structure": {"cell": {"a": 11.722, "b": 4.246, "c": 11.942}, "sites": [["Sr", "4c", 0.061, 0.25, 0.1228], ["Sr", "4c", 0.2071, 0.25, 0.8039], ["Sr", "4c", 0.3809, 0.25, 0.0538], ["Ni", "4c", 0.1258, 0.25, 0.3613], ["P", "4c", 0.2983, 0.25, 0.4817], ["P", "4c", 0.4634, 0.25, 0.8166]], "relaxed_in": "r²SCAN+rVV10", "starting_structure": "a calculated one from the Alexandria database"}, "ground_state": {"method": "r²SCAN+rVV10", "program": "dft", "energy_above_hull_meV_per_atom": 81, "magnetic_order": "none"}, "notes_on_the_results": {"notes": ["Without the coupling, the conduction edge at Γ has three levels within 244 meV. With it, the second pair of levels there lies 142 meV higher than the first, and the third 245 meV higher. The closest fit to one threefold level has a split-off energy of 20 meV. That doesn't count as a value, since unrelated levels can fit so small an energy by chance.", "Without the coupling, the valence edge isn't a threefold level that lies clear of the other bands, so it gets no split-off energy.", "The remaining notes are on the crystal's structure and ground state.", "In r²SCAN+rVV10, a gap as narrow as this crystal's is often half the real one, or less."]}, "run_times": {"this_property": ["r²SCAN single point (24 atoms, 20 k-points): 22 s on 4 vCPUs (Intel Xeon).", "r²SCAN single point, 2 runs (24 atoms): 23 s (84 k-points) and 25 s (144 k-points) on 16 vCPUs (Intel Xeon).", "r²SCAN single point with band energies, 2 runs (24 atoms, 84 k-points): 18 s (bands at 18 k-points) and 73 s (bands at 95 k-points) on 16 vCPUs (Intel Xeon).", "r²SCAN+SOC single point with band energies (24 atoms, 48 k-points, with a search for the band edges over many further k-points): 63 s on 16 vCPUs (Intel Xeon).", "Together these used 55 vCPU-minutes."]}}